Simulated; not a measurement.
{"formula": "Zr2Ir2Au", "space_group": "P4/mbm", "property": "relaxed structure and formation energy", "method": {"name": "r²SCAN", "program": "dft", "known_error": "On alloys and other crystals with few anions or none in our tests, it missed measured formation enthalpies by 0.05 eV per atom and volumes by 1.5% on average. Its competing phases and elements may have used any of our builds. Put on one zero, their energies agreed within 0.13 meV per atom in nine of ten, but about one magnetic run in fifty ended in another state."}, "notes": ["A learned potential took the relaxation's first steps, and DFT finished it. No distortion of lower symmetry was looked for, except any that an order of spins or orbitals brings, so the crystal may be unstable against one.", "The values with spin–orbit coupling rest on a further run, with no atom moved. All the others leave it out.", "The hull is built from a list of measured and predicted phases of these elements, in the same method. Most of those were relaxed by a learned potential and then loosely by DFT, which in a few left the potential's cell as it was.", "In our tests the cohesive energies of 22 transition metals missed by 0.4 eV per atom on average, and a compound carries its elements' errors in proportion.", "The states at the Fermi level are averaged over about 0.1 eV.", "The formation energy is relative to ω-Zr (lower in r²SCAN than its usual form), fcc Ir and fcc Au.", "Our list of phases has no other structure of this formula, so none was compared."], "structure": {"cell": {"a": 7.598, "c": 3.174}, "sites": [["Zr", "4g", 0.1632, 0.6632, 0], ["Ir", "4h", 0.3645, 0.8645, 0.5], ["Au", "2b", 0, 0, 0.5]], "relaxed_in": "r²SCAN", "before_relaxation": {"source": "a calculated one from the Alexandria database", "space_group": "P4/mbm", "cell": {"a": 7.686, "c": 3.166}, "sites": [["Zr", "4g", 0.1636, 0.6636, 0], ["Ir", "4h", 0.365, 0.865, 0.5], ["Au", "2b", 0, 0, 0.5]]}}, "values": {"formation_energy_eV_per_atom": -0.777, "energy_above_hull_meV_per_atom": 62, "cohesive_energy_eV_per_atom": 6.59, "band_gap_eV": 0.0, "states_at_fermi_level_per_eV_per_atom": 0.53, "unenhanced_sommerfeld_coefficient_mJ_per_K2_per_mol_of_atoms": 1.25, "density_g_per_cm3": 13.85, "volume_Å3_per_atom": 18.32, "magnetic_order": "none", "formation_energy_with_spin_orbit_eV_per_atom": -0.771, "band_gap_with_spin_orbit_eV": 0.0, "states_at_fermi_level_with_spin_orbit_per_eV_per_atom": 0.52, "dimensions_of_bonding": 3, "is_polar": false, "nearest_neighbours_Å": {"Zr–Ir": 2.68, "Ir–Au": 2.95}, "neighbours": {"Zr": "6 Ir (2 at 2.68 and 4 at 2.78 Å), 3 Zr (2 at 3.17 and 1 at 3.51 Å) and 4 Au at 3.26 Å", "Ir": "6 Zr (2 at 2.68 and 4 at 2.78 Å), 3 Ir (1 at 2.91 and 2 at 3.17 Å) and 2 Au at 2.95 Å", "Au": "4 Ir at 2.95 Å, 2 Au at 3.17 Å and 8 Zr at 3.26 Å"}, "lowest_mixture_of_other_formulas": [{"formula": "ZrIr", "space_group": "Cmcm", "share_of_atoms": 0.4, "formation_energy_eV_per_atom": -0.972, "structure_is_from": "the Materials Project"}, {"formula": "ZrAu2", "space_group": "I4/mmm", "share_of_atoms": 0.3, "formation_energy_eV_per_atom": -0.637, "structure_is_from": "the Materials Project"}, {"formula": "ZrIr2", "space_group": "I4_1/amd", "share_of_atoms": 0.3, "formation_energy_eV_per_atom": -0.863, "structure_is_from": "Alexandria"}], "energy_above_that_mixture_meV_per_atom": 62}, "notes_on_the_results": {"notes": ["No lower state came from starting with parallel or opposed spins."]}, "run_times": {"relaxation_and_ground_state": ["The learned potential PET-MAD, first guess at the structure, which DFT may not use (10 atoms): 10 s on 4 vCPUs (AMD EPYC).", "r²SCAN single point, 8 runs (10 atoms): from 8 s (192 k-points, light settings) to 68 s (192 k-points, spin-polarised, light settings) on 4 vCPUs, summing to 2.6 min.", "r²SCAN single point, 3 runs (20 atoms, 96 k-points, spin-polarised, light settings): 11 to 15 s each on 16 vCPUs (AMD EPYC), summing to 39 s.", "r²SCAN relaxation, 2 runs (10 atoms): 7 s (500 k-points, 4 steps) and 15 s (216 k-points, 7 steps) on 16 vCPUs (AMD EPYC).", "r²SCAN single point with band energies (10 atoms, 252 k-points, bands at 140 k-points): 9 s on 16 vCPUs (AMD EPYC).", "r²SCAN single point with density of states (10 atoms, 108 k-points, 864-point k-mesh for the density of states): 16 s on 4 vCPUs (AMD EPYC).", "r²SCAN+SOC single point with density of states (10 atoms, 108 k-points, 864-point k-mesh for the density of states): 13 s on 16 vCPUs (AMD EPYC).", "Together these used 34 vCPU-minutes."]}}